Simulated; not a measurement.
{"formula": "Sr3Mg2In7", "space_group": "R-3m", "property": "Bader charges", "method": {"name": "r²SCAN, with Bader's analysis of the density", "program": "our DFT code", "known_error": "In our tests on over 100 crystals, our DFT code's and VASP's mean charges of an element differed by 0.01 e in the median, and by about 0.3 e at most, in perchlorates, where our DFT code's match a calculation with all the electrons."}, "notes": ["Sites are numbered by element in the order of the structure's list, and are given only where an element's atoms differ by 0.05 e or more.", "A Bader charge is not an oxidation state: in a salt it's usually smaller, and in an alloy it also counts how the atoms share the space.", "Our own script averages the atoms' charges, and gives any maximum of the density on a bond between two like atoms of a non-metal or metalloid to those atoms.", "Electrons between the atoms, as in an electride, count as an atom's unless the density has a maximum there."], "structure": {"cell": {"a": 6.313, "c": 29.103}, "sites": [["Sr", "3a", 0, 0, 0], ["Sr", "6c", 0, 0, 0.1415], ["Mg", "6c", 0, 0, 0.3356], ["In", "3b", 0, 0, 0.5], ["In", "18h", 0.1625, 0.8375, 0.2513]], "relaxed_in": "r²SCAN", "starting_structure": "a calculated one from the Alexandria database"}, "values": {"mean_charges_e": {"Sr": 1.31, "Mg": 1.34, "In": -0.94}, "charges_of_unlike_sites_e": {"In1": -0.49, "In2": -1.02}, "mean_basin_volumes_Å3": {"Sr": 22.4, "Mg": 9.4, "In": 35.5}}, "ground_state": {"method": "r²SCAN", "program": "our DFT code", "energy_above_hull_meV_per_atom": 75, "magnetic_order": "none"}, "run_times": {"this_property": ["Our DFT code, r²SCAN single point with Bader charges (12 atoms, 256 k-points): 27 s on 4 vCPUs (AMD EPYC)."]}}